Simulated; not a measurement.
{"formula": "K3AcNp2Se6", "space_group": "C2/m", "property": "band gap", "method": {"name": "HSE06, without phonons or spin–orbit coupling", "program": "dft", "known_error": "We have no test on such magnets, and in our tests on four magnetic dioxides of actinides HSE06 missed the measured gap by 0.3 eV on average."}, "notes": ["The least direct gap is taken within one spin.", "Spin–orbit coupling, which is left out, splits a partly filled f shell, and may change this gap markedly.", "Coordinates of k are in the reciprocal axes of the conventional cell.", "The remaining notes are on the crystal's structure and ground state.", "A partly filled 5f shell has several states in r²SCAN, and a calculation can end in one that is up to 0.1 eV per atom above the lowest, with another gap and another ranking of the magnetic orders.", "The ground state's moments on neptunium are the spins alone, without the orbital moments that spin–orbit coupling brings. The real moments on neptunium, and their order, may be quite different, or they may vanish.", "r²SCAN puts the filled 5f levels of neptunium too high and the empty ones too low, so the real gap may be much wider than r²SCAN's.", "r²SCAN+rVV10 can choose the wrong magnetic order, or give one to a crystal that really has none."], "structure": {"cell": {"a": 19.721, "b": 4.384, "c": 9.122, "beta": 106.2}, "sites": [["K", "2a", 0, 0, 0], ["K", "4i", 0.3344, 0, 0.6677], ["Ac", "2c", 0, 0, 0.5], ["Np", "4i", 0.3311, 0, 0.163], ["Se", "4i", 0.1635, 0, 0.6111], ["Se", "4i", 0.1753, 0, 0.0615], ["Se", "4i", 0.4888, 0, 0.2562]], "relaxed_in": "r²SCAN+rVV10", "starting_structure": "a calculated one from the Alexandria database"}, "values": {"band_gap_eV": 1.54, "gap_type": "indirect", "valence_top_at": "Γ", "conduction_bottom_at": "zone-boundary point k = (1, 0, 0)", "least_direct_gap_eV": 1.63, "least_direct_gap_at": "zone-boundary point k = (1, 0, 0)", "band_gap_with_spin_orbit_eV": null}, "ground_state": {"method": "r²SCAN+rVV10", "program": "dft", "energy_above_hull_meV_per_atom": 7, "band_gap_eV": 0.94, "band_gap_with_spin_orbit_eV": 0.7, "magnetic_order": "ferromagnetic"}, "notes_on_the_results": {"notes": ["Both edges belong to the majority spin.", "HSE06 with spin–orbit coupling isn't set up here for magnets. The change that the coupling makes in r²SCAN+rVV10 would leave a gap of 1.31 eV, but what it does to this partly filled shell there needn't hold in HSE06."]}, "run_times": {"this_property": ["HSE06 single point with band energies, 2 runs (12 atoms, 15 k-points, bands at 5 k-points, spin-polarised): 2.3 to 9.4 min each on 32 vCPUs.", "PBEsol+U single point, 2 runs (12 atoms, 10 k-points, spin-polarised): 30 s to 4.6 min each on 4 vCPUs (Intel Xeon).", "PBEsol+U search for the lowest filling of the orbitals (12 atoms, 10 k-points, spin-polarised, light settings): 58 s on 4 vCPUs (Intel Xeon).", "Together these used 6.7 vCPU-hours."]}}